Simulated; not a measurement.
{"material": "Pb(111) on MoN(0001) (δ-MoN structure)", "family": "metal films on conducting carbides and nitrides", "design": {"metal": "Pb(111)", "substrate": "MoN(0001)"}, "interface": "Pb(111) on MoN(0001) (δ-MoN structure)", "metal_structure": "fcc", "model": "A clean film on a clean face, at 0 K. It is strained to a common cell with at least six of its atoms to a layer, and never to a smaller one or a multiple of that, even where the two lattices match, so it usually meets the face at many different sites. The work of adhesion is the work to part them, or twice the metal's surface energy if that is less. The contact angle follows from it by the Young–Dupré equation.", "method": "r²SCAN+rVV10 with PAW at 450 eV, in the DFT code. The learned potential PET-MAD searched for the face's reconstruction and the film's placing, and DFT relaxed the lowest that it found, with the ceramic's lower half held and the film's outer layers rigid. There is no dipole correction. Each material's crystal and surface energy, and an insulator's band edges, were calculated once beforehand, and aren't among this design's timed runs.", "check_against_measurements": {"summary": "The work of adhesion was compared with published wetting, mostly read at second hand (Samsonov 1980, Xiao 1996, Nicholas 1998, Frage 2002, and others). Nearly all is of liquid drops, whose works were divided by 0.78, the median ratio of the liquids' measured tensions to the calculated surface energies. Only six pairs on these crystals were scored, too few for a verdict. Changes between Ag, Cu, Co and Ni on TiN were 0.89 J/m² off, against 1.68 for predicting none. The one change of substrate was 2.7 J/m² off, against a single doubtful angle for Co on ZrN, so the least change is supported only for a change of metal. On TiN and TiC, Ag, Cu, Co and Sn came out 0.5 to 1.2 J/m² too high. Pairs that reacted in the laboratory or were disputed were left out, though some are allowed here, such as Co on TiC. The angle was not scored, and the height is unchecked. Those six are all on the rock salt structure. Two that were found later, Cu on Mo₂C and Ag on Ti₂SnC, were missed by 0.1 and 0.2 J/m². The second was calculated to wet fully, so its value is just twice silver's surface energy. The other structures are unchecked, as are films of Sb, Bi and compounds.", "properties": {"work of adhesion": {"bar": "missed, with an error in a change of 1.30 J/m² where at most 0.45 was allowed, on 4 independent changes where 8 were needed", "least_change_taken_as_resolved": "1.5 J/m²"}}}, "warnings": ["To fit the cell, the film is strained by over 7% in one direction, far more than a thick film would hold. The work to part is that strained film's, while the metal's surface energy, which sets the contact angle and caps the work of adhesion, is the unstrained one."], "work_of_adhesion_J_per_m2": 0.93, "work_to_part_J_per_m2": 1.37, "work_to_part_before_sides_relax_J_per_m2": 1.8, "work_to_part_by_PET_MAD_J_per_m2": 1.11, "given_back_as_sides_relax_J_per_m2": {"film": 0.33, "ceramic": 0.09}, "contact_angle_degrees": 0, "metal_surface_energy_J_per_m2": 0.47, "ceramic_surface_energy_mean_of_both_faces_J_per_m2": 2.77, "first_layer_above_highest_ceramic_atom_angstrom": 1.85, "first_layer_to_nearest_ceramic_atom": {"Pb–N": {"least_angstrom": 2.4, "mean_angstrom": 2.64, "film_atoms": 11, "film_atoms_near_the_least": 10, "near_means_within_angstrom": 0.35}, "Pb–Mo": {"least_angstrom": 2.94, "mean_angstrom": 3.3, "film_atoms": 11, "film_atoms_near_the_least": 7, "near_means_within_angstrom": 0.35}}, "in_the_top_angstrom_of_a_cell_of_the_bare_face": "2 N", "area_angstrom2": 113.5, "film_principal_strains": [0.0747, -0.0968], "angle_as_laid_between_film_shortest_in_plane_bond_and_face_shortest_repeat_degrees": 21.8, "k_mesh": [5, 2, 1], "crystals": ["MoN is indexed in P63mc, with a = 5.723 Å, c = 5.630 Å, as DFT relaxed it. It started from the Crystallography Open Database's entry 1532798, which PET-MAD relaxed first."], "structure_relaxed_by_PET_MAD": {"cell_angstrom": [[5.723, 0.0, 0.0], [0.0, 19.827, 0.0], [0.0, 0.0, 32.688]], "elements": ["N", "N", "N", "N", "N", "N", "N", "N", "N", "N", "N", "N", "Mo", "Mo", "Mo", "Mo", "Mo", "Mo", "Mo", "Mo", "Mo", "Mo", "Mo", "Mo", "Mo", "Mo", "Mo", "Mo", "N", "N", "N", "N", "N", "N", "N", "N", "N", "N", "N", "N", "N", "N", "N", "N", "Mo", "Mo", "Mo", "Mo", "Mo", "Mo", "Mo", "Mo", "Mo", "Mo", "Mo", "Mo", "Mo", "Mo", "Mo", "Mo", "N", "N", "N", "N", "N", "N", "N", "N", "N", "N", "N", "N", "N", "N", "N", "N", "Mo", "Mo", "Mo", "Mo", "Mo", "Mo", "Mo", "Mo", "Mo", "Mo", "Mo", "Mo", "Mo", "Mo", "Mo", "Mo", "N", "N", "N", "N", "N", "N", "N", "N", "N", "N", "N", "N", "N", "N", "N", "N", "Mo", "Mo", "Mo", "Mo", "Mo", "Mo", "Mo", "Mo", "Mo", "Mo", "Mo", "Mo", "Mo", "Mo", "Mo", "Mo", "N", "N", "N", "N", "Pb", "Pb", "Pb", "Pb", "Pb", "Pb", "Pb", "Pb", "Pb", "Pb", "Pb", "Pb", "Pb", "Pb", "Pb", "Pb", "Pb", "Pb", "Pb", "Pb", "Pb", "Pb", "Pb", "Pb", "Pb", "Pb", "Pb", "Pb", "Pb", "Pb", "Pb", "Pb", "Pb", "Pb", "Pb", "Pb", "Pb", "Pb", "Pb", "Pb", "Pb", "Pb", "Pb", "Pb"], "positions_angstrom": [[2.853, 3.297, 5.509], [5.714, 8.253, 5.509], [2.853, 13.21, 5.509], [5.715, 18.167, 5.509], [1.432, 0.835, 5.507], [4.294, 5.792, 5.507], [1.432, 10.748, 5.507], [4.294, 15.705, 5.507], [1.422, 5.79, 5.5], [4.284, 10.746, 5.5], [1.422, 15.703, 5.5], [4.284, 0.833, 5.5], [5.722, -0.0, 6.669], [2.86, 4.956, 6.669], [5.722, 9.913, 6.669], [2.86, 14.87, 6.669], [4.248, 2.454, 6.607], [1.387, 7.411, 6.607], [4.248, 12.368, 6.607], [1.387, 17.324, 6.607], [1.474, 2.451, 6.612], [4.335, 7.408, 6.612], [1.474, 12.365, 6.612], [4.335, 17.321, 6.612], [2.859, 0.045, 6.61], [5.72, 5.002, 6.61], [2.859, 9.958, 6.61], [5.72, 14.915, 6.61], [0.003, 3.298, 7.914], [2.865, 8.255, 7.914], [0.003, 13.212, 7.914], [2.865, 18.168, 7.914], [1.44, 0.82, 8.093], [4.302, 5.777, 8.093], [1.44, 10.734, 8.093], [4.302, 15.69, 8.093], [4.271, 0.84, 8.061], [1.409, 5.797, 8.061], [4.271, 10.754, 8.061], [1.409, 15.71, 8.061], [2.863, 3.303, 8.106], [0.001, 8.26, 8.106], [2.863, 13.216, 8.106], [0.001, 18.173, 8.106], [5.654, 0.058, 9.484], [2.792, 5.015, 9.484], [5.654, 9.971, 9.484], [2.792, 14.928, 9.484], [1.321, 2.517, 9.449], [4.182, 7.473, 9.449], [1.321, 12.43, 9.449], [4.182, 17.387, 9.449], [0.048, 4.83, 9.457], [2.91, 9.787, 9.457], [0.048, 14.743, 9.457], [2.91, 19.7, 9.457], [4.413, 2.506, 9.453], [1.551, 7.462, 9.453], [4.413, 12.419, 9.453], [1.551, 17.376, 9.453], [2.862, 1.652, 10.747], [-0.0, 6.609, 10.747], [2.862, 11.566, 10.747], [0.0, 16.522, 10.747], [4.292, 4.131, 10.925], [1.43, 9.088, 10.925], [4.292, 14.044, 10.925], [1.43, 19.001, 10.925], [0.0, 1.651, 10.925], [2.862, 6.608, 10.925], [0.0, 11.565, 10.925], [2.862, 16.521, 10.925], [1.432, 4.131, 10.925], [4.293, 9.088, 10.925], [1.432, 14.044, 10.925], [4.293, 19.001, 10.925], [0.04, 19.743, 12.329], [2.893, 4.871, 12.328], [0.043, 9.834, 12.335], [2.909, 14.792, 12.329], [4.179, 2.464, 12.293], [1.322, 7.426, 12.291], [4.189, 12.38, 12.278], [1.327, 17.337, 12.282], [1.52, 2.452, 12.266], [4.383, 7.416, 12.278], [1.524, 12.373, 12.3], [4.386, 17.33, 12.296], [2.821, 0.117, 12.274], [5.68, 5.082, 12.265], [2.805, 10.036, 12.273], [5.669, 14.992, 12.274], [5.714, 3.322, 13.648], [2.848, 8.283, 13.671], [5.718, 13.235, 13.678], [2.858, 18.194, 13.681], [1.42, 0.832, 13.732], [4.278, 5.795, 13.727], [1.415, 10.759, 13.756], [4.28, 15.72, 13.748], [4.321, 0.832, 13.693], [1.448, 5.796, 13.678], [4.311, 10.742, 13.685], [1.446, 15.696, 13.684], [2.825, 3.308, 16.174], [5.701, 8.271, 16.177], [2.821, 13.239, 16.183], [5.695, 18.19, 16.176], [5.726, 0.046, 15.11], [2.858, 5.006, 15.089], [5.708, 9.967, 15.116], [2.849, 14.913, 15.093], [1.466, 2.539, 14.944], [4.321, 7.49, 14.974], [1.409, 12.432, 15.06], [4.281, 17.392, 15.048], [0.008, 4.963, 15.049], [2.884, 9.935, 15.077], [0.014, 14.887, 15.084], [2.877, 0.028, 15.084], [4.321, 2.497, 15.056], [1.422, 7.442, 15.055], [4.268, 12.414, 15.022], [1.422, 17.362, 15.03], [4.262, 0.856, 16.287], [1.361, 5.763, 16.271], [4.252, 10.777, 16.285], [1.398, 15.709, 16.284], [4.938, 16.283, 17.848], [7.952, 14.677, 18.552], [5.3, 12.966, 17.743], [4.525, 20.332, 18.676], [7.989, 18.21, 17.762], [4.387, 23.974, 17.791], [7.303, 21.459, 17.714], [8.814, 27.782, 17.554], [7.097, 25.446, 18.684], [7.956, 30.916, 17.87], [5.824, 28.622, 18.697], [7.286, 16.307, 21.44], [4.687, 14.506, 21.216], [7.856, 12.652, 21.418], [6.841, 19.803, 21.346], [4.175, 18.079, 21.32], [6.312, 23.393, 21.355], [9.297, 21.821, 21.408], [5.843, 27.005, 21.52], [8.931, 25.299, 21.406], [5.209, 30.79, 21.285], [8.378, 28.941, 21.348], [9.492, 15.882, 24.328], [6.891, 14.079, 24.328], [4.289, 12.277, 24.328], [8.972, 19.486, 24.328], [6.37, 17.684, 24.328], [8.452, 23.091, 24.328], [5.85, 21.289, 24.328], [7.931, 26.696, 24.328], [5.33, 24.894, 24.328], [7.411, 30.301, 24.328], [4.81, 28.499, 24.328], [5.677, 15.882, 27.188], [8.798, 14.079, 27.188], [6.197, 12.277, 27.188], [5.156, 19.487, 27.188], [8.278, 17.684, 27.188], [4.636, 23.091, 27.188], [7.758, 21.289, 27.188], [9.839, 26.696, 27.188], [7.238, 24.894, 27.188], [9.319, 30.301, 27.188], [6.717, 28.499, 27.188]]}, "structure_relaxed_by_DFT": {"cell_angstrom": [[5.723, 0.0, 0.0], [0.0, 19.827, 0.0], [0.0, 0.0, 32.688]], "elements": ["N", "N", "N", "N", "N", "N", "N", "N", "N", "N", "N", "N", "Mo", "Mo", "Mo", "Mo", "Mo", "Mo", "Mo", "Mo", "Mo", "Mo", "Mo", "Mo", "Mo", "Mo", "Mo", "Mo", "N", "N", "N", "N", "N", "N", "N", "N", "N", "N", "N", "N", "N", "N", "N", "N", "Mo", "Mo", "Mo", "Mo", "Mo", "Mo", "Mo", "Mo", "Mo", "Mo", "Mo", "Mo", "Mo", "Mo", "Mo", "Mo", "N", "N", "N", "N", "N", "N", "N", "N", "N", "N", "N", "N", "N", "N", "N", "N", "Mo", "Mo", "Mo", "Mo", "Mo", "Mo", "Mo", "Mo", "Mo", "Mo", "Mo", "Mo", "Mo", "Mo", "Mo", "Mo", "N", "N", "N", "N", "N", "N", "N", "N", "N", "N", "N", "N", "N", "N", "N", "N", "Mo", "Mo", "Mo", "Mo", "Mo", "Mo", "Mo", "Mo", "Mo", "Mo", "Mo", "Mo", "Mo", "Mo", "Mo", "Mo", "N", "N", "N", "N", "Pb", "Pb", "Pb", "Pb", "Pb", "Pb", "Pb", "Pb", "Pb", "Pb", "Pb", "Pb", "Pb", "Pb", "Pb", "Pb", "Pb", "Pb", "Pb", "Pb", "Pb", "Pb", "Pb", "Pb", "Pb", "Pb", "Pb", "Pb", "Pb", "Pb", "Pb", "Pb", "Pb", "Pb", "Pb", "Pb", "Pb", "Pb", "Pb", "Pb", "Pb", "Pb", "Pb", "Pb"], "positions_angstrom": [[2.853, 3.297, 5.509], [5.714, 8.253, 5.509], [2.853, 13.21, 5.509], [5.715, 18.167, 5.509], [1.432, 0.835, 5.507], [4.294, 5.792, 5.507], [1.432, 10.748, 5.507], [4.294, 15.705, 5.507], [1.422, 5.79, 5.5], [4.284, 10.746, 5.5], [1.422, 15.703, 5.5], [4.284, 0.833, 5.5], [5.722, -0.0, 6.669], [2.86, 4.956, 6.669], [5.722, 9.913, 6.669], [2.86, 14.87, 6.669], [4.248, 2.454, 6.607], [1.387, 7.411, 6.607], [4.248, 12.368, 6.607], [1.387, 17.324, 6.607], [1.474, 2.451, 6.612], [4.335, 7.408, 6.612], [1.474, 12.365, 6.612], [4.335, 17.321, 6.612], [2.859, 0.045, 6.61], [5.72, 5.002, 6.61], [2.859, 9.958, 6.61], [5.72, 14.915, 6.61], [0.003, 3.298, 7.914], [2.865, 8.255, 7.914], [0.003, 13.212, 7.914], [2.865, 18.168, 7.914], [1.44, 0.82, 8.093], [4.302, 5.777, 8.093], [1.44, 10.734, 8.093], [4.302, 15.69, 8.093], [4.271, 0.84, 8.061], [1.409, 5.797, 8.061], [4.271, 10.754, 8.061], [1.409, 15.71, 8.061], [2.863, 3.303, 8.106], [0.001, 8.26, 8.106], [2.863, 13.216, 8.106], [0.001, 18.173, 8.106], [5.654, 0.058, 9.484], [2.792, 5.015, 9.484], [5.654, 9.971, 9.484], [2.792, 14.928, 9.484], [1.321, 2.517, 9.449], [4.182, 7.473, 9.449], [1.321, 12.43, 9.449], [4.182, 17.387, 9.449], [0.048, 4.83, 9.457], [2.91, 9.787, 9.457], [0.048, 14.743, 9.457], [2.91, 19.7, 9.457], [4.413, 2.506, 9.453], [1.551, 7.462, 9.453], [4.413, 12.419, 9.453], [1.551, 17.376, 9.453], [2.862, 1.652, 10.747], [0.0, 6.609, 10.747], [2.862, 11.566, 10.747], [0.0, 16.522, 10.747], [4.292, 4.131, 10.925], [1.43, 9.088, 10.925], [4.292, 14.044, 10.925], [1.43, 19.001, 10.925], [0.0, 1.651, 10.925], [2.862, 6.608, 10.925], [0.0, 11.565, 10.925], [2.862, 16.521, 10.925], [1.432, 4.131, 10.925], [4.293, 9.088, 10.925], [1.432, 14.044, 10.925], [4.293, 19.001, 10.925], [-0.003, 19.784, 12.294], [2.87, 4.924, 12.28], [0.023, 9.893, 12.284], [2.882, 14.835, 12.289], [4.213, 2.422, 12.265], [1.354, 7.382, 12.272], [4.224, 12.323, 12.247], [1.357, 17.288, 12.254], [1.492, 2.427, 12.264], [4.351, 7.392, 12.266], [1.485, 12.348, 12.278], [4.349, 17.304, 12.274], [2.867, 0.125, 12.288], [5.722, 5.088, 12.277], [2.829, 10.04, 12.294], [5.702, 14.997, 12.288], [5.722, 3.327, 13.66], [2.851, 8.292, 13.699], [5.724, 13.249, 13.686], [2.863, 18.208, 13.689], [1.421, 0.844, 13.762], [4.288, 5.804, 13.754], [1.41, 10.772, 13.787], [4.281, 15.738, 13.776], [4.315, 0.841, 13.716], [1.445, 5.808, 13.698], [4.3, 10.753, 13.706], [1.443, 15.708, 13.704], [2.882, 3.344, 16.114], [5.757, 8.321, 16.118], [2.852, 13.288, 16.146], [5.733, 18.223, 16.131], [5.718, 0.072, 15.102], [2.853, 5.019, 15.048], [5.699, 10.001, 15.1], [2.848, 14.954, 15.085], [1.462, 2.551, 14.981], [4.34, 7.511, 14.995], [1.424, 12.459, 15.048], [4.296, 17.42, 15.033], [0.021, 4.963, 15.052], [2.898, 9.965, 15.095], [0.021, 14.901, 15.078], [2.881, 0.036, 15.085], [4.314, 2.496, 15.023], [1.428, 7.439, 15.059], [4.256, 12.439, 14.99], [1.417, 17.371, 15.007], [4.286, 0.887, 16.26], [1.415, 5.795, 16.241], [4.335, 10.869, 16.253], [1.42, 15.754, 16.257], [4.808, 16.336, 17.894], [7.845, 14.726, 18.424], [5.171, 12.849, 17.841], [4.529, 20.376, 18.623], [7.768, 18.288, 17.872], [4.395, 24.165, 17.713], [7.31, 21.601, 17.859], [8.838, 27.919, 17.608], [7.228, 25.506, 18.661], [7.883, 30.957, 17.895], [5.855, 28.607, 18.801], [7.383, 16.187, 21.51], [4.68, 14.584, 20.986], [7.969, 12.594, 21.448], [6.903, 19.749, 21.362], [4.161, 18.112, 21.172], [6.357, 23.37, 21.269], [9.354, 21.777, 21.436], [5.92, 26.961, 21.53], [9.005, 25.21, 21.449], [5.238, 30.892, 21.198], [8.495, 28.907, 21.333], [9.486, 15.868, 24.241], [6.884, 14.066, 24.241], [4.283, 12.263, 24.241], [8.966, 19.473, 24.241], [6.364, 17.671, 24.241], [8.445, 23.078, 24.241], [5.844, 21.275, 24.241], [7.925, 26.683, 24.241], [5.324, 24.88, 24.241], [7.405, 30.288, 24.241], [4.803, 28.485, 24.241], [5.67, 15.868, 27.101], [8.792, 14.066, 27.101], [6.191, 12.263, 27.101], [5.15, 19.473, 27.101], [8.272, 17.671, 27.101], [4.63, 23.078, 27.101], [7.752, 21.276, 27.101], [9.833, 26.683, 27.101], [7.231, 24.88, 27.101], [9.313, 30.288, 27.101], [6.711, 28.485, 27.101]]}, "work_of_adhesion_is_capped": "The calculated work to part is larger than the metal's own work of cohesion, so the work of adhesion is the latter. The work to part is the interface's, and a margin of under about 0.1 J/m² doesn't settle which would break first.", "run_times": ["search of a film's placings with PET-MAD (172 atoms): 166 s on 16 vCPUs (AMD EPYC).", "r²SCAN+rVV10 relaxation of a slab, 5 runs (44 to 172 atoms): 156 to 1,447 s each on 16 vCPUs (AMD EPYC)."]}